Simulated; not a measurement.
{"formula": "Sr3Pd4In4", "space_group": "Immm", "property": "plasma frequency and Fermi velocity", "method": {"name": "r²SCAN", "program": "The DFT code and BoltzTraP2 26.3.1", "known_error": "In our tests on 28 metals, its plasma frequencies missed the measured ones by 13% in the median and were mostly too high, most of all in the magnets Fe and FeSn, at 1.7 and 2.6 times the measured."}, "notes": ["BoltzTraP2 interpolated the bands from 965 irreducible k-points. The sums over the Fermi surface are at 300 K, without spin–orbit coupling. The plasma frequency is Drude's, unscreened. All electrons are taken to have one mean free path λ, which isn't calculated. Correlations that make electrons heavier are left out."], "values": {"plasma_frequency_eV": 3.94, "rms_fermi_velocity_1e5_m_per_s": 5.97, "resistivity_times_mean_free_path_1e-16_ohm_m2": 19.9, "lowest_plasma_frequency_eV": 3.32, "highest_plasma_frequency_eV": 4.46, "resistivity_times_mean_free_path_along_best_axis_1e-16_ohm_m2": 14.7, "resistivity_times_mean_free_path_along_worst_axis_1e-16_ohm_m2": 30.7}, "structure": {"cell": {"a": 4.426, "b": 7.906, "c": 15.041}, "sites": [["Sr", "2a", 0, 0, 0], ["Sr", "4j", 0.5, 0, 0.3807], ["Pd", "4h", 0, 0.1923, 0.5], ["Pd", "4i", 0, 0, 0.2185], ["In", "8l", 0, 0.3038, 0.3265]], "relaxed_in": "r²SCAN", "starting_structure": "a calculated one from the Alexandria database"}, "ground_state": {"method": "r²SCAN", "program": "dft", "energy_above_hull_meV_per_atom": 13, "magnetic_order": "none"}, "notes_on_the_results": {"notes": ["The plasma frequency is 4.46 eV along a, 3.97 along c and 3.32 along b, with a root mean square of 3.94. On their own k-mesh, these sums have 0.40 states per eV and atom at the Fermi level.", "The resistivity times λ is 14.7 × 10⁻¹⁶ Ω m² along a, 20.0 along c and 30.7 along b, with a harmonic mean of 19.9."]}, "run_times": {"this_property": ["r²SCAN single point with band energies, 7 runs (11 atoms, 192 k-points): from 12 s (bands at 60 k-points) to 40 s (bands at 320 k-points) on 16 vCPUs (AMD EPYC), summing to 3.2 min.", "BoltzTraP2, band interpolation and Boltzmann transport, 4 runs (11 atoms, 6 bands): from 5 s (60 irreducible k-points) to 9 s (965 irreducible k-points) on 4 vCPUs (AMD EPYC), summing to 26 s.", "Together these used 53 vCPU-minutes."]}}